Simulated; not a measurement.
{"formula": "CaLaMgNbO6", "space_group": "Cm", "property": "spin–orbit splittings at the band edges", "method": {"name": "r²SCAN with spin–orbit coupling", "program": "dft", "known_error": "In our tests on 11 semiconductors with no atom heavier than tellurium, r²SCAN's split-off energies were typically 5% under the measured ones (in Carrier and Wei, arXiv:cond-mat/0403409), while its gaps are usually too narrow, and its spin splittings have had only one test against measurement (Sakano et al., arXiv:1205.3005)."}, "notes": ["The bands, and so the gap, were made self-consistent with spin–orbit coupling, with no atom moved.", "Coordinates of k are in the reciprocal axes of the conventional cell.", "The remaining notes are on the crystal's structure and ground state.", "In a wide-gap oxide of Ti, V, Nb, Ta, Mo or W, the gap in r²SCAN is typically 0 to 15% below the measured edge of absorption, by our tests."], "caution": "Some of these results are doubtful; see the notes after them.", "values": {"r²SCAN_gap_without_the_coupling_eV": 4.14, "r²SCAN_gap_with_the_coupling_eV": 4.13, "valence_top_at": "near k = (0.04, 0, 0.42)", "conduction_bottom_at": "Γ", "valence_spin_splitting_meV": 1, "valence_spin_splitting_coefficient_α_eV_Å": "under 0.05", "conduction_spin_splitting_meV": 0, "conduction_spin_splitting_coefficient_α_eV_Å": "under 0.05"}, "structure": {"cell": {"a": 9.667, "b": 5.579, "c": 5.591, "beta": 125.25}, "sites": [["Ca", "2a", 0, 0, 0], ["La", "2a", 0.4983, 0, 0.4675], ["Mg", "2a", 0.7498, 0, 0.2305], ["Nb", "2a", 0.248, 0, 0.7293], ["O", "2a", 0.0082, 0, 0.5885], ["O", "2a", 0.4931, 0, 0.8812], ["O", "4b", 0.1979, 0.2443, 0.4315], ["O", "4b", 0.3032, 0.2488, 0.0255]], "relaxed_in": "r²SCAN", "starting_structure": "a calculated one from the Alexandria database"}, "ground_state": {"method": "r²SCAN", "program": "dft", "energy_above_hull_meV_per_atom": 6, "magnetic_order": "none"}, "notes_on_the_results": {"notes": ["Without the coupling, the conduction edge at Γ has three levels within 266 meV. With it, the second pair of levels there lies 228 meV higher than the first, and the third 302 meV higher. The closest fit to one threefold level has a split-off energy of 95 meV, with the reverse of the coupling's sign in p orbitals. That doesn't count as a value, since they may be unrelated f levels of La.", "Without the coupling, the valence edge isn't a threefold level that lies clear of the other bands, so it gets no split-off energy.", "Spins at the valence edge: the band's two branches lie within 1 meV of each other. Near the zone-boundary point k = (0, 0, 0.5) they have no splitting that is linear in k, or one with a coefficient under 0.05 eV Å. The fit gives about 0.044, which is too small to be resolved here.", "Spins at the conduction edge: the band's two branches lie within 1 meV of each other. Near Γ they have no splitting that is linear in k, or one with a coefficient under 0.05 eV Å. The fit gives about 0.021, which is too small to be resolved here."]}, "run_times": {"this_property": ["r²SCAN+SOC single point with band energies (10 atoms, 4×4×4 k-mesh, with a search for the band edges over many further k-points): 26 s on 16 vCPUs (AMD EPYC)."]}}